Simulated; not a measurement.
{"formula": "Ba2AlBiSb", "space_group": "Pmmn", "property": "orbital make-up of the electronic states", "method": {"name": "r²SCAN+rVV10, with Löwdin's projections of the states", "program": "our DFT code", "known_error": "In our tests on 61 crystals, our DFT code and VASP agreed within 0.05 eV on a centre and 1 point on a share nine times in ten, but another choice of orbitals often changes a share by 10 to 60% of itself, and typically moves a centre by 0.1 eV, or by 0.3 for an early metal's d and 0.7 for a metal's p."}, "notes": ["Our DFT code projects the states on free atoms' orbitals, made orthogonal by Löwdin's method, and our own script averages over energy, so counts and shares are approximate.", "A shell's centre is the mean energy of the middle 80% of its filled states, over all its element's atoms, and its marks are the means around their 10% and 90% points. Its count includes its share of the bonds, so a formally empty shell has one too.", "Energies are from the Fermi level, and states are counted down to −17 eV. A shell may have gaps between its marks, so its centre is a mean and needn't be a level. Weight in a distant band can pull a mark far out, and the centre too.", "Densities of states are of both spins, and are converged to about 5%, except beside narrow peaks and in dips. Those at the Fermi level are averaged over about 0.1 eV, so beside a steep edge they take in its tail.", "The rest of the states lies in shells that aren't named, such as most elements' outer s, or in no orbital, as between the atoms. Most metals' empty p shells aren't projected on, so their neighbours' counts and shares take in part of that weight.", "The empty d shell of Ba is projected on for the shares, and not for the counts.", "The d shell of Ba is wide enough to take in part of the neighbours' states, so its weight at the Fermi level can be too high.", "These states are calculated without spin–orbit coupling, which would split Ba 5p, Bi 6p and Sb 5p."], "caution": "The crystal's structure or ground state is in some doubt; see the notes after the results.", "structure": {"origin_choice": 2, "cell": {"a": 4.95, "b": 9.178, "c": 8.345}, "sites": [["Ba", "4e", 0.25, 0.0018, 0.2326], ["Al", "2a", 0.25, 0.25, 0.5848], ["Bi", "2b", 0.25, 0.75, 0.5753], ["Sb", "2a", 0.25, 0.25, 0.8991]], "relaxed_in": "r²SCAN+rVV10", "starting_structure": "a calculated one from the Alexandria database"}, "values": {"filled_shells": {"Ba 5p": {"electrons_per_atom": 6.0, "centre_eV": -14.17, "lower_mark_eV": -14.3, "upper_mark_eV": -13.9}, "Al 3p": {"electrons_per_atom": 2.3, "centre_eV": null, "lower_mark_eV": null, "upper_mark_eV": -0.4}, "Bi 6s": {"electrons_per_atom": 1.7, "centre_eV": -11.08, "lower_mark_eV": -11.5, "upper_mark_eV": -7.7}, "Bi 6p": {"electrons_per_atom": 4.1, "centre_eV": -2.44, "lower_mark_eV": -4.9, "upper_mark_eV": -1.3}, "Sb 5s": {"electrons_per_atom": 1.7, "centre_eV": -9.15, "lower_mark_eV": -9.4, "upper_mark_eV": -6.6}, "Sb 5p": {"electrons_per_atom": 4.5, "centre_eV": -2.06, "lower_mark_eV": -4.0, "upper_mark_eV": -1.2}}, "states_at_the_fermi_level_per_eV_per_atom": 0.3, "mean_states_per_eV_per_atom_in_ranges_from_the_fermi_level": {"−1.5 to 0 eV": 0.35, "−0.3 to 0 eV": 0.3, "0 to 0.3 eV": 0.42, "0 to 1.5 eV": 0.49}, "shares_at_the_fermi_level_percent": {"Ba 5d": 40, "Al 3p": 30, "Bi 6p": 12, "Sb 5p": 6, "Bi 6s": 2, "the rest": 10}, "states_at_the_fermi_level_per_eV_per_atom_of_its_element": {"Ba 5d": 0.3, "Al 3p": 0.45, "Bi 6s": 0.03, "Bi 6p": 0.17, "Sb 5s": 0.002, "Sb 5p": 0.09}}, "ground_state": {"method": "r²SCAN+rVV10", "program": "our DFT code", "energy_above_hull_meV_per_atom": 98, "magnetic_order": "ferromagnetic", "kind_of_order_is_decided_in_this_method": false}, "notes_on_the_results": {"notes": ["Part of Al 3p lies far down, among the s bands, which pull its lower mark down to −10.9 eV, and can pull its centre too, which comes out at −3.41 eV, so neither is given as a value.", "Within 1.5 eV of the Fermi level the density of states, per eV and atom and averaged over about 0.1 eV, is highest (0.82) at the lower end of that range. Within 1.5 eV of the Fermi level it is lowest (0.044) at −0.90 eV.", "The remaining notes are on the crystal's structure and ground state.", "The crystal's relaxation began in space group P2_1/m with 10 atoms in the primitive cell, and ended within 0.03 Å of the higher symmetry of space group Pmmn.", "The magnetic order is undecided, since a rougher run with opposed spins, which are slight within the atomic spheres, ended near or below parallel spins and wasn't followed up. DFT often gives a metal weak moments that the real one lacks, so this one's may not be real."]}, "run_times": {"this_property": ["Our DFT code, r²SCAN+rVV10 single point with density of states, 4 runs (10 atoms, 728-point k-mesh for the density of states, spin-polarised): from 80 s (140 k-points) to 3.4 min (462 k-points) on 16 vCPUs, summing to 9.0 min.", "Of these, the runs added for the analysis of the shells (methods run: r²SCAN+rVV10) used 53 vCPU-minutes.", "Of these, the runs added for the analysis of the Fermi level (methods run: r²SCAN+rVV10) used 91 vCPU-minutes.", "A calculation may also rest on runs that weren't added for it."]}}